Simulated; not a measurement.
{"formula": "Ti2NiRhSb2", "space_group": "R3m", "property": "magnetic moments under pressure", "method": {"name": "r²SCAN, from cells of slightly less and more volume with the shape and atoms relaxed, at 0 K", "program": "dft", "known_error": "In our tests of r²SCAN on three strongly magnetic metals, the net moment's fall with pressure was within 12% of the measured one in two of them, but three times too small in YFe₂, and in 29 crystals whose d ln m/d ln V was 1 or more, another meta-GGA found no magnetic order in half, and typically differed by a factor of two in the rest."}, "notes": ["The values leave out spin–orbit coupling.", "The remaining notes are on the crystal's structure and ground state.", "r²SCAN can give a metal moments that are too large, or that the real one lacks, and can choose the wrong order."], "caution": "Some of these results are doubtful; see the notes after them.", "values": {"log_moment_slope_with_log_volume": 4.33, "hydrostatic_bulk_modulus_GPa": 141}, "structure": {"cell": {"a": 4.242, "c": 20.98}, "sites": [["Ti", "3a", 0, 0, 0], ["Ti", "3a", 0, 0, 0.4972], ["Ni", "3a", 0, 0, 0.1211], ["Rh", "3a", 0, 0, 0.6253], ["Sb", "3a", 0, 0, 0.244], ["Sb", "3a", 0, 0, 0.7511]], "relaxed_in": "r²SCAN", "starting_structure": "a calculated one, made by putting other elements into a structure from the Materials Project or the Crystallography Open Database and relaxing it with the learned potential PET-OMat"}, "ground_state": {"method": "r²SCAN", "program": "dft", "energy_above_hull_meV_per_atom": 51, "magnetic_order": "antiferromagnetic", "kind_of_order_is_decided_in_this_method": false}, "notes_on_the_results": {"notes": ["With 2% less and more volume (steps of 0.02 in ln V), and the shape and atoms relaxed, in the same magnetic order, the pressure changes by +2.94 and −2.68 GPa, which is a bulk modulus of 141 GPa. Each 1% of volume changes a by 0.34% and c by 0.32%.", "The integral of the spin density's size, which is 0.14 μB per atom, changes by −9.27% when squeezed and by +8.06% when stretched, so d ln m/d ln V is 4.33.", "Its elastic constants didn't settle whether the structure is mechanically stable, and these results are for it with its symmetry kept.", "The remaining notes are on the crystal's structure and ground state.", "The magnetic order is undecided, since the lowest states are too close to rank with confidence."]}, "run_times": {"this_property": ["r²SCAN relaxation in a fixed cell, 5 runs (12 atoms, 432 k-points, spin-polarised): from 24 s (2 steps) to 44 s (4 steps) on 16 vCPUs (AMD EPYC), summing to 3.1 min."]}}